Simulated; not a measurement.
{"guest": "Mg", "face": "Ir(211)", "about": "Mg in place of Ir, from the face inwards. That bears on whether it gathers at the face of a growing film of Ir, or is buried in it. The face was cut from the crystal with a = 3.86 Å. It has (111) terraces three atoms wide, between (100) steps.", "method": "Plane-wave PAW DFT in VASP 6.6.1, with its usual datasets at 450 eV. rev-vdW-DF2 made the structures, from the proposals of the learned potential PET-MAD. RPBE, BEEF-vdW and r²SCAN+rVV10 are single points on those, with all lengths scaled to each one's own lattice. The face is an ideal one, in a small cell with no other defect, and energies are electronic unless they say otherwise. The slab is Ir56, 10.1 Å thick with its lowest 16 atoms held, in a cell of 0.73 nm² by 23.7 Å. Its k-mesh is 3×3 for structures and 4×4 shifted for energies, which are extrapolated from a Gaussian smearing of 0.2 eV, and have a dipole correction. The slab's runs have no spin, and each state was tested for a magnet from one start in rev-vdW-DF2. Against rev-vdW-DF2's, lengths are +0.7% in RPBE, +0.6% in BEEF-vdW, -0.4% in r²SCAN+rVV10. The guest is counted from solid Mg, and the atom that it replaces from solid Ir.", "search": "One Ir atom was replaced in each of 4 of its planes. At each site, PET-MAD relaxed 32 starts up to 1.5 Å off the site, and DFT the lowest one or two that stayed within 2.4 Å of it and left the other atoms on theirs. Any structure in which whole planes of the film had slid was set aside, even if lower, since these values are for the unfaulted film. The guest may be lower between the atoms, on top of the face, or where a neighbour has filled the site, none of which is sought here, and nor is any barrier.", "known_errors": ["Our check against measurements, mostly quoted ones, had only lone atoms in pure metals, with no halogen and only two on a lattice site. It added the interstitials' zero-point energies. For the deepest H's energy against the enthalpy of solution in the bulk, in 14 cases (H), rev-vdW-DF2 was off by a mean 0.11 eV (24% of their mean size), and by 21% in the changes between them, which met our mark. The first figure is 42% in RPBE, 52% in BEEF-vdW and 23% in r²SCAN+rVV10. For the face's state against the deepest, beside the enthalpy of segregation, in 15 cases (C, S, Si and H), rev-vdW-DF2 was off by a mean 0.29 eV (23% of their mean size), and by 56% in the changes between them, which missed our mark. The first figure is 25% in RPBE, 25% in BEEF-vdW and 30% in r²SCAN+rVV10. Those on a lattice site were off by 0.70 eV (50%) and 0.75 eV (79%), against measurements that we had marked beforehand as weak.", "In random samples, the differences between a case's states and tops moved by a mean 0.01 eV (1% of their mean size) and at most 0.10 eV, in 174 cases, with two more k-points each way in rev-vdW-DF2. Lone atoms' formation energies then moved by a mean 0.01 eV (1% of their mean size) and at most 0.14 eV, in 171 cases. The Bader charges' grid wasn't tested.", "Our DFT code, a second code with its own datasets, differed on the energies between states and tops by a mean 0.02 eV (1% of their mean size) and at most 0.14 eV, in 122 cases, and in r²SCAN+rVV10 by a mean 0.02 eV (1% of their mean size) and at most 0.15 eV, in 122 cases. It didn't repeat the formation energies.", "On lattice sites, a larger slab moved those differences in rev-vdW-DF2 by a mean 0.11 eV (13% of their mean size) and at most 0.53 eV, in 18 cases, and the formation energies by a mean 0.09 eV (5% of their mean size) and at most 0.59 eV, in 20 cases.", "Between the atoms, a larger slab moved those differences in rev-vdW-DF2 by a mean 0.08 eV (4% of their mean size) and at most 0.37 eV, in 9 cases, and the formation energies by a mean 0.05 eV (4% of their mean size) and at most 0.20 eV, in 9 cases.", "With three times the starts, on the same potential, 1 of 119 states and 1 of 15 tops were new or over 0.05 eV lower."], "sites": [{"site_under_the_outermost_atoms_Å": 0.0, "the_guest_lies": "in the site", "formation_energy_eV": {"rev-vdW-DF2": -2.04, "RPBE": -1.72, "BEEF-vdW": -1.82, "r²SCAN+rVV10": -2.07, "range": "0.35 eV, 18% of their mean size", "signs": "agree"}, "energy_over_that_at_4.6_Å_eV": {"rev-vdW-DF2": -1.53, "RPBE": -1.23, "BEEF-vdW": -1.32, "r²SCAN+rVV10": -1.44, "range": "0.30 eV, 22% of their mean size", "signs": "agree"}, "in_rev-vdW-DF2": {"move_off_the_site_Å": 0.32, "height_over_the_clean_face's_outermost_atoms_Å": 0.31, "nearest_neighbours_Å": {"Ir": [2.83, 2.83, 2.84, 2.84, 2.84, 2.85, 2.85]}, "bader_charge_e": 1.43, "largest_move_of_a_film_atom_Å": 0.09, "it_and_its_neighbours_Å": "Mg 0.00 0.00 0.31; Ir -2.61 0.36 -0.72; Ir -0.87 2.49 -0.72; Ir -1.85 -2.13 0.00; Ir 1.72 2.24 0.00; Ir 1.75 -1.43 -1.42; Ir -0.84 -1.06 -2.21; Ir 0.87 1.03 -2.21"}}, {"site_under_the_outermost_atoms_Å": 0.7, "the_guest_lies": "in the site", "formation_energy_eV": {"rev-vdW-DF2": -1.65, "RPBE": -1.44, "BEEF-vdW": -1.51, "r²SCAN+rVV10": -1.74, "range": "0.30 eV, 19% of their mean size", "signs": "agree"}, "energy_over_that_at_4.6_Å_eV": {"rev-vdW-DF2": -1.15, "RPBE": -0.95, "BEEF-vdW": -1.01, "r²SCAN+rVV10": -1.12, "range": "0.20 eV, 19% of their mean size", "signs": "agree"}, "in_rev-vdW-DF2": {"move_off_the_site_Å": 0.62, "height_over_the_clean_face's_outermost_atoms_Å": -0.15, "nearest_neighbours_Å": {"Ir": [2.73, 2.73, 2.74, 2.74, 2.84, 2.84, 3.15, 3.15, 3.25]}, "bader_charge_e": 1.5, "largest_move_of_a_film_atom_Å": 0.07, "it_and_its_neighbours_Å": "Mg 0.00 0.00 -0.15; Ir -2.41 0.19 -1.43; Ir -0.66 2.32 -1.43; Ir 2.68 -0.50 -0.01; Ir 1.03 -2.53 -0.01; Ir -1.52 -2.33 -0.71; Ir 1.97 1.96 -0.71; Ir -0.65 -1.20 -2.99; Ir 1.05 0.88 -2.99; Ir 1.93 -1.58 -2.24"}}, {"site_under_the_outermost_atoms_Å": 2.2, "the_guest_lies": "in the site", "formation_energy_eV": {"rev-vdW-DF2": -1.07, "RPBE": -1.03, "BEEF-vdW": -1.07, "r²SCAN+rVV10": -1.25, "range": "0.22 eV, 20% of their mean size", "signs": "agree"}, "energy_over_that_at_4.6_Å_eV": {"rev-vdW-DF2": -0.56, "RPBE": -0.54, "BEEF-vdW": -0.57, "r²SCAN+rVV10": -0.63, "range": "0.09 eV, 16% of their mean size", "signs": "agree"}, "in_rev-vdW-DF2": {"move_off_the_site_Å": 0.03, "height_over_the_clean_face's_outermost_atoms_Å": -2.27, "nearest_neighbours_Å": {"Ir": [2.62, 2.62, 2.68, 2.71, 2.71, 2.71, 2.75, 2.75, 2.75, 2.75, 2.8, 2.8]}, "bader_charge_e": 1.55, "largest_move_of_a_film_atom_Å": 0.05, "it_and_its_neighbours_Å": "Mg 0.00 0.00 -2.27; Ir -0.90 -1.02 -0.03; Ir 0.82 1.09 -0.03; Ir 1.72 -1.41 -3.77; Ir 0.87 1.08 -4.60; Ir -0.88 -1.07 -4.60; Ir -1.72 1.40 -0.71; Ir -0.89 2.49 -3.03; Ir -2.62 0.37 -3.03; Ir -1.73 -2.14 -2.24; Ir 1.75 2.12 -2.24; Ir 2.62 -0.35 -1.35; Ir 0.87 -2.49 -1.35"}}, {"site_under_the_outermost_atoms_Å": 4.6, "the_guest_lies": "in the site", "formation_energy_eV": {"rev-vdW-DF2": -0.51, "RPBE": -0.49, "BEEF-vdW": -0.5, "r²SCAN+rVV10": -0.62, "range": "0.13 eV, 25% of their mean size", "signs": "agree"}, "in_rev-vdW-DF2": {"move_off_the_site_Å": 0.01, "height_over_the_clean_face's_outermost_atoms_Å": -4.59, "nearest_neighbours_Å": {"Ir": [2.72, 2.72, 2.73, 2.73, 2.73, 2.73, 2.73, 2.74, 2.74, 2.74, 2.76, 2.76]}, "bader_charge_e": 1.55, "largest_move_of_a_film_atom_Å": 0.03, "it_and_its_neighbours_Å": "Mg 0.00 0.00 -4.59; Ir 0.88 1.04 -6.95; Ir -0.84 -1.07 -6.95; Ir 0.88 1.04 -2.23; Ir -0.84 -1.07 -2.23; Ir -0.86 2.47 -5.37; Ir -2.59 0.35 -5.37; Ir 1.74 -1.42 -6.14; Ir -1.74 1.42 -3.02; Ir 2.60 -0.35 -3.77; Ir 0.87 -2.47 -3.77; Ir 1.75 2.13 -4.59; Ir -1.74 -2.14 -4.59"}}], "run_times": ["rev-vdW-DF2 single points on a crystal at several volumes in VASP, 2 runs (1 to 2 atoms): 359 to 495 s each on 16 vCPUs (AMD EPYC).", "RPBE single points on a crystal at several volumes in VASP, 2 runs (1 to 2 atoms): 32 to 35 s each on 16 vCPUs (AMD EPYC).", "BEEF-vdW single points on a crystal at several volumes in VASP, 2 runs (1 to 2 atoms): 226 to 449 s each on 16 vCPUs (AMD EPYC, Intel Xeon).", "r²SCAN+rVV10 single points on a crystal at several volumes in VASP, 2 runs (1 to 2 atoms): 80 to 168 s each on 16 vCPUs (AMD EPYC).", "a search with the learned potential PET-MAD, 5 runs (56 atoms): 46 to 55 s each on 16 vCPUs (AMD EPYC).", "rev-vdW-DF2 relaxation of a slab in VASP, with the learned potential PET-MAD choosing the steps, 6 runs (56 atoms): 531 to 1,118 s each on 16 vCPUs (AMD EPYC).", "rev-vdW-DF2 single point on a slab in VASP, with Bader's charges by critic2, 5 runs (56 atoms): 374 to 789 s each on 16 vCPUs (AMD EPYC, Intel Xeon).", "RPBE, BEEF-vdW and r²SCAN+rVV10 single points on a slab in VASP, 5 runs (56 atoms): 2,270 to 4,869 s each on 16 vCPUs (AMD EPYC).", "rev-vdW-DF2 test for spin in VASP, 5 runs (56 atoms): 1,680 to 2,125 s each on 16 vCPUs (AMD EPYC)."]}